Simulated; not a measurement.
{"subject": "Diffusion of one Mn adatom on Si(100)-(2×1), with one Cl on each dimer atom", "series": ["Adatoms on Si(100)-(2×1), with one Cl on each dimer atom, in which the adatom changes"], "substrate": "The cell has Cl₈H₁₆Si₅₆ and one adatom, in 10.87 × 10.87 Å at 90°, and is 26.4 Å high. The slab was cut from the bulk crystal, with 7 atomic layers and an H-capped back. The lowest 2 layers and their H are held. Its lattice constants are r²SCAN+rVV10's. The clean slab was relaxed in each semilocal method, also from one random shake, which found nothing lower by over 0.02 eV.", "method": {"r²SCAN+rVV10": "Plane-wave PAW in the DFT code, with a cutoff of 510 eV (the middle of a smooth one), 2 × 2 k-points shifted off Γ, Gaussian smearing of 0.01 eV extrapolated to zero, and a dipole correction. Spin is collinear, with a free moment. Each site and saddle is converged to 0.03 eV/Å on DFT's own forces, and each saddle's DFT curvature along its path is negative or nearly zero, unless a doubt says otherwise. Forces had an SCF tolerance of 1e-6 eV an atom, which is looser than the default. Each energy had the default, and the program's search for lower electronic states.", "rev-vdW-DF2": "Converged in the same way in the same cell, with a cutoff of 510 eV. Its points began at r²SCAN+rVV10's, and it had no search of its own for other sites or paths.", "PBEsol": "Converged in the same way in the same cell, with a cutoff of 510 eV. Its points began at r²SCAN+rVV10's, and it had no search of its own for other sites or paths.", "HSE06+D3(BJ)": "Single points on r²SCAN+rVV10's structures, at 510 eV, with the search for lower electronic states. D3 has its published weights, under which its coefficients can jump along a path, so the barriers are HSE06's without it. Only each route's highest saddle was repeated.", "search": "The learned potential PET-OMat-S v1.0.0, corrected to this case's 26 r²SCAN+rVV10 points, proposed the structures. From 14 unlike places it found 4 sites and traced 2 paths between sites. Exchange with the surface's atoms isn't covered. Every energy here is DFT's, but which sites a saddle joins, and the stability of each point in other directions, rest on that corrected potential. Two uncorrected potentials also relaxed starts on and between the surface's caps. DFT tried 4 proposals of theirs, which gave no site under the lowest until then. Routes that stop at a minimum beneath the surface weren't sought.", "left_out": "The energies have no zero-point or thermal part, and no spin–orbit coupling. The cell is neutral, and the surface has no defects but those named."}, "known_errors": ["Against 87 measured barriers on flat faces, mostly of metals, r²SCAN+rVV10's median error is 26% (0.08 eV), more often too high than too low, which misses our mark of 20%. Between cases that share an adatom or a substrate and differ by over 0.1 eV, it has the right order in 169 of 186 pairs, with a mean error of 47% of the mean difference. The measurements have errors too, and those of different laboratories sometimes differ severalfold. Only 9 of them aren't on metals (Ge(001), Si(001), TiO2(110), graphene), and there the median error is 31% (0.09 eV), or 26% in PBEsol.", "Against 26 measured adsorption energies of metal atoms, nearly all on metals, r²SCAN+rVV10's median error is 26% (0.53 eV; always guessing the measured median gives 15%), and it binds too strongly in 21. That misses our mark of 10%.", "A harder search from other starts, begun on another potential, was made for 19 random cases of this sort (4 slower ones, on the less symmetric faces above all, had not ended, and may do worse). It changed 1 of 18 barriers by over 0.03 eV (+0.12 eV), and 3 more had a value in only one of the searches. Rearranged structures are only met by chance, and it met one over 0.1 eV below the usual search's lowest in 4 of those cases. In one its lowest site was 0.1 eV (3%) lower.", "Thicker or wider slabs of this sort weren't tried with an adatom."], "meanings": "An adsorption energy is from the clean slab and the free atom, and is negative where the atom binds. A barrier for hopping is the highest saddle on the lowest route that was found from the adatom's lowest site to a copy of it, less that site's energy. A structure counts as rearranged, and not as a site, if an atom of the slab has left its place, or if the adatom lies over 2 Å below where it would touch the slab from above (by covalent radii). The capping Cl isn't counted in that height, so a site may lie between the caps or under them. At a site no such Cl has come off the slab.", "doubts": ["Some of these results are doubtful; see the notes after them."], "energies_eV": {"barrier for hopping, in the easiest direction": {"r²SCAN+rVV10": 0.418, "rev-vdW-DF2": 0.117, "PBEsol": 0.024, "HSE06": 0.67}, "adsorption energy": {"r²SCAN+rVV10": -1.647, "rev-vdW-DF2": -1.448, "PBEsol": -2.061, "HSE06+D3(BJ)": -1.456}, "adsorption energy in the rearranged structure": {"r²SCAN+rVV10": -2.831}}, "not_found": ["r²SCAN+rVV10 has no barrier for hopping in any other direction, as the paths that were tried lead down into a rearranged structure."], "agreement_between_methods": ["The barrier for hopping spans 0.646 eV among these 4 methods, or 210% of their mean size.", "The adsorption energy spans 0.613 eV among these 4 methods, or 37% of their mean size.", "They agree on the sign of each energy that more than one of them gives."], "routes_in_r²SCAN+rVV10": {"barrier for hopping, in the easiest direction": "The route runs along the dimer rows. On the corrected potential the route has 1 move, of 3.8 Å, and advances by (2.7, 2.7) Å."}, "sites_and_saddles_in_r²SCAN+rVV10": {"lowest site": {"nearest_neighbours_A": "4 Cl at 2.70, 1 Si at 2.89, 1 Si at 2.90", "height_over_the_clean_slab's_outermost_atom_A": -1.03, "most_displaced_atom_of_the_slab": "Cl, by 0.21 Å", "adatom's_Bader_charge_e": 1.07, "adatom's_Hirshfeld_moment_muB": 4.88, "cell's_moment_muB": 6.0, "atoms_around_the_adatom_A": "Mn 0.00 0.00 0.00; Cl -0.04 -2.53 0.94; Cl -2.54 -0.03 0.94; Cl 2.54 0.04 0.94; Cl 0.04 2.54 0.94; Si 1.37 -1.37 -2.15; Si -1.37 1.37 -2.15; Si 0.50 -3.23 -1.02; Si 3.23 -0.50 -1.02; Si -3.23 0.51 -1.02; Si -0.50 3.23 -1.02; Si 0.00 0.00 -3.50"}, "saddle of the hop in the easiest direction": {"energy_over_the_lowest_site_eV": 0.418, "nearest_neighbours_A": "1 Si at 2.31, 1 Cl at 2.44, 1 Si at 2.56", "height_over_the_clean_slab's_outermost_atom_A": -1.94, "most_displaced_atom_of_the_slab": "Cl, by 0.71 Å", "adatom's_Hirshfeld_moment_muB": 3.79, "cell's_moment_muB": 4.0, "adatom's_rough_share_of_the_motion_along_the_path": 0.8, "atoms_around_the_adatom_A": "Mn 0.00 0.00 0.00; Si -1.45 1.80 0.06; Cl 1.43 -1.20 1.57; Si -2.27 -0.21 -1.17; Cl -0.98 1.39 2.11; Si 0.45 2.57 -1.18; Si -0.89 -1.61 -2.52; Si 2.33 -2.08 -0.20; Si 1.84 1.13 -2.48; Si 0.54 -3.06 -1.31; Si 3.32 -0.28 -1.29; Si 0.49 -0.24 -3.87"}, "rearranged structure": {"energy_over_the_lowest_site_eV": -1.184, "nearest_neighbours_A": "1 Cl at 2.18, 1 Si at 2.53", "height_over_the_clean_slab's_outermost_atom_A": 0.22, "most_displaced_atom_of_the_slab": "Cl, by 2.73 Å, with its neighbours 1 Mn at 2.18 Å", "adatom's_Bader_charge_e": 1.16, "adatom's_Hirshfeld_moment_muB": 4.66, "cell's_moment_muB": 5.0, "highest_filled_and_lowest_empty_level_at_the_sampled_k_points_from_the_vacuum_eV": {"r²SCAN+rVV10": [-6.62, -5.11]}, "atoms_around_the_adatom_A": "Mn 0.00 0.00 0.00; Cl -0.25 0.24 2.16; Si 0.34 -1.49 -2.02; Cl 2.31 1.44 -0.28; Cl -2.53 1.45 -0.33; Si 1.29 0.13 -3.45; Si 3.06 1.09 -2.24"}}, "clean_surface": {"band_edges_on_a_Γ_centred_2x2_mesh_from_the_vacuum_eV": {"r²SCAN+rVV10": [-6.15, -4.9], "HSE06+D3(BJ)": [-6.49, -4.8]}, "the_same_at_the_k_points_of_the_adatom's_runs,_which_can_miss_the_edges": {"r²SCAN+rVV10": [-6.22, -4.71], "HSE06+D3(BJ)": [-6.55, -4.6]}}, "free_atom": {"moment_muB": {"r²SCAN+rVV10": 5.0, "rev-vdW-DF2": 5.0, "PBEsol": 5.0, "HSE06+D3(BJ)": 5.0}}, "notes_on_the_results": {"doubts": ["The search met a structure in which the atom has gone beneath the surface, or displaced or reacted with its atoms, and which is 1.18 eV lower in r²SCAN+rVV10. So any barriers are those of a metastable adatom, and the barrier to that structure, which wasn't calculated, may be lower.", "In r²SCAN+rVV10 a path between sites that is lower than the hop leads down into a rearranged structure, on the corrected potential. It wasn't counted as a hop, so the atom may well sink or react before it hops, and no rates are given.", "In r²SCAN+rVV10 the lowest site and saddle of the hop in the easiest direction have partly filled or nearly touching levels, so the energy and moment there may depend on the cell and the k-mesh, and no polaron was sought.", "In HSE06+D3(BJ) the lowest site and saddle of the hop in the easiest direction have partly filled or nearly touching levels, so the energy and moment there may depend on the cell and the k-mesh, and no polaron was sought.", "In r²SCAN+rVV10, rev-vdW-DF2 and HSE06+D3(BJ) the spin differs between a site and its saddle. The barrier assumes that it changes freely, and a crossing of the two states elsewhere on the path could lie higher."]}, "run_times": ["r²SCAN+rVV10 relaxation of a clean slab (80 atoms): 61 s on 16 vCPUs (AMD EPYC).", "search for sites and paths on the learned potential PET-OMat-S v1.0.0 (81 atoms): 241 s on 8 vCPUs (AMD EPYC).", "r²SCAN+rVV10 single points that steer the search in the DFT code, 13 runs (81 atoms): 63 to 304 s each on 16 vCPUs (AMD EPYC, AMD EPYC 9755, Intel Xeon, Intel Xeon 6975P-C).", "search for sites and paths on the learned potential PET-OMat-S v1.0.0, corrected to the DFT points so far, 4 runs (81 atoms): 224 to 541 s each on 8 vCPUs (AMD EPYC).", "r²SCAN+rVV10 points that settle a minimum, and its search for lower states, in the DFT code, 4 runs (81 atoms): 277 to 940 s each on 16 vCPUs (AMD EPYC 9755, Intel Xeon).", "r²SCAN+rVV10 points that settle a saddle, and its search for lower states, in the DFT code (81 atoms): 1,417 s on 16 vCPUs (Intel Xeon).", "search for sites between the caps, on the learned potential PET-OMat-S v1.0.0 (81 atoms): 92 s on 16 vCPUs (AMD EPYC).", "search for sites between the caps, on the learned potential PET-MAD-S v1.6.0 (81 atoms): 73 s on 16 vCPUs (Intel Xeon).", "r²SCAN+rVV10 single point of a clean slab, with the search for lower states, in the DFT code (80 atoms): 48 s on 16 vCPUs (AMD EPYC).", "r²SCAN+rVV10 states of a free atom in the DFT code (1 atoms): 39 s on 8 vCPUs (AMD EPYC).", "r²SCAN+rVV10 single point of a clean slab, for its band edges, in the DFT code (80 atoms): 9 s on one H200.", "r²SCAN+rVV10 single points for the adatom's vibrations in the DFT code, 2 runs (81 atoms): 133 to 136 s each on 16 vCPUs (AMD EPYC).", "rev-vdW-DF2 relaxation of a clean slab, 2 runs (80 atoms): 29 to 65 s each on 16 vCPUs (AMD EPYC).", "rev-vdW-DF2 single point of a clean slab, with the search for lower states, in the DFT code (80 atoms): 61 s on 16 vCPUs (AMD EPYC).", "rev-vdW-DF2 states of a free atom in the DFT code (1 atoms): 78 s on 8 vCPUs (Intel Xeon).", "rev-vdW-DF2 points that settle a minimum, and its search for lower states, in the DFT code (81 atoms): 177 s on 16 vCPUs (Intel Xeon).", "rev-vdW-DF2 points that settle a saddle, and its search for lower states, in the DFT code (81 atoms): 932 s on 16 vCPUs (Intel Xeon).", "PBEsol relaxation of a clean slab, 2 runs (80 atoms): 17 to 48 s each on 16 vCPUs (AMD EPYC).", "PBEsol single point of a clean slab, with the search for lower states, in the DFT code (80 atoms): 51 s on 16 vCPUs (AMD EPYC).", "PBEsol states of a free atom in the DFT code (1 atoms): 24 s on 8 vCPUs (Intel Xeon).", "PBEsol points that settle a minimum, and its search for lower states, in the DFT code (81 atoms): 106 s on 16 vCPUs (AMD EPYC).", "PBEsol points that settle a saddle, and its search for lower states, in the DFT code (81 atoms): 391 s on 16 vCPUs (Intel Xeon).", "HSE06+D3(BJ) single point of a clean slab, with the search for lower states, in the DFT code (80 atoms): 27 s on one H200.", "HSE06+D3(BJ) states of a free atom in the DFT code (1 atoms): 58 s on 8 vCPUs (Intel Xeon).", "HSE06+D3(BJ) single point of a clean slab, for its band edges, in the DFT code (80 atoms): 8 s on one H200.", "HSE06+D3(BJ) single points, with the search for lower states, in the DFT code (81 atoms): 75 s on one H100."]}